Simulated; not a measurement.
{"formula": "MnGa2Se4", "space_group": "I-4", "property": "thermal expansion", "method": {"name": "the quasi-harmonic approximation to first order (Grüneisen's relation), by finite displacements in r²SCAN", "program": "The DFT code for the forces and stresses, with our own scripts for the phonons and their sums", "known_error": "In our test of r²SCAN on 31 insulators without moments, mostly simple and all bonded in three dimensions, the mean coefficient near 300 K was typically 9% from the measured one, and nine in ten were within 20%, while the seven whose axes were compared, all uniaxial, were typically 1 × 10⁻⁶/K off along an axis and 4 at worst, which a crystal that expands more may exceed."}, "notes": ["The phonons are frozen waves at 4 special wavevectors, in supercells of up to 28 atoms, with the crystal pulled and pushed by up to 0.8%.", "The modes and the stiffness are kept as at 0 K, so above 300 K a real crystal's coefficient usually rises further than these do.", "The full quasi-harmonic approximation, which lets the crystal soften as it swells and here, as a simplification, takes each frequency as a straight line in the strain, tends to overshoot in insulators.", "The listed modes are at the volume of 0 K, and their Grüneisen parameters are for pressure from all sides. A single mode's is less sure than a group's, above all at a low frequency.", "Left out are defects, melting and other changes of phase, and any anharmonicity beyond the modes' shift with strain.", "The spins are held in their order of 0 K at every temperature, so the change of volume as that order is lost, as in Invar, is left out too, as is their heat capacity.", "Heat's excitation of an ion's low-lying d or f levels isn't calculated, so where such levels are unequally filled the axes can be far off.", "A mean coefficient is over the directions, and at one temperature unless a range is named. The bulk moduli are Reuss's bound. Those at 0 and 300 K are the static lattice's at those temperatures' volumes, so they have only the softening that comes from swelling. The modes are grouped by frequency, and their Grüneisen parameters are weighted by heat capacity. Those, the thermal pressures and any compliances are at the volume of 0 K with zero-point motion, and the mean coefficient is the thermal pressure over three times the modulus there.", "Wavevectors q are in the reciprocal axes of the conventional cell.", "The remaining notes are on the crystal's structure and ground state.", "r²SCAN can choose the wrong magnetic order, or give one to a crystal that really has none."], "caution": "The crystal's structure or ground state is in some doubt; see the notes after the results.", "structure": {"cell": {"a": 5.699, "c": 10.851}, "sites": [["Mn", "2a", 0, 0, 0], ["Ga", "2b", 0, 0, 0.5], ["Ga", "2c", 0, 0.5, 0.25], ["Se", "8g", 0.2345, 0.2468, 0.6335]], "relaxed_in": "r²SCAN", "starting_structure": "a measured one from the Crystallography Open Database"}, "values": {"mean_linear_expansion_at_300_K_1e-6_per_K": 8.3, "expansion_by_axis_at_300_K_1e-6_per_K": {"a": 10.2, "b": 10.2, "c": 4.6}, "thermal_pressure_by_axis_at_300_K_MPa_per_K": {"a": 0.97, "b": 0.97, "c": 0.93}, "compliances_at_0_K_per_TPa": {"S11 + S12": 22.3, "S13": -12.2, "S33": 30.5}, "mean_linear_expansion_by_temperature_1e-6_per_K": {"100 K": 5.0, "200 K": 7.6, "300 K": 8.3, "400 K": 8.6, "500 K": 8.7, "700 K": 8.9, "1000 K": 8.9, "1300 K": 8.9}, "mean_linear_expansion_from_300_to_1000_K_1e-6_per_K": 8.8, "fully_quasi_harmonic_expansion_at_300_K_1e-6_per_K": 8.6, "mean_gruneisen_parameter_at_300_K": 0.62, "mean_frequency_by_third_of_the_modes_cm-1": {"lowest": 68, "middle": 163, "highest": 241}, "gruneisen_parameter_by_third_of_the_modes": {"lowest": 0.3, "middle": 0.8, "highest": 0.8}, "part_of_mean_expansion_by_third_of_the_modes_1e-6_per_K": {"lowest": 1.2, "middle": 3.7, "highest": 3.5}, "thermal_pressure_at_300_K_MPa_per_K": 0.96, "zero_point_swelling_percent_of_volume": 0.37, "volume_at_300_K_Å3_per_atom": 25.4, "density_at_300_K_g_per_cm3": 4.77, "static_bulk_modulus_GPa": 39, "bulk_modulus_at_0_K_GPa": 38, "bulk_modulus_at_300_K_GPa": 38, "heat_capacity_at_constant_pressure_at_300_K_J_per_K_mol_atoms": 23.7, "specific_heat_at_300_K_J_per_g_K": 0.325, "calculated_wavevectors": [{"at": "q = (1/4, 0, 1/4)", "percent_of_zone": 25.0, "modes_as_cm-1_and_gruneisen_parameter": [[29, 0.4], [37, 0.6], [56, 1.1], [72, 0.1], [80, 0.2], [87, 0.0], [98, 0.1], [103, 0.2], [118, 0.2], [133, 1.3], [172, 0.89], [192, 0.69], [208, 1.46], [215, 1.1], [221, 1.15], [223, 0.58], [234, 0.93], [241, 0.99], [246, 0.88], [248, 0.66], [268, 0.56]]}, {"at": "q = (1/4, 0, 3/4)", "percent_of_zone": 25.0, "modes_as_cm-1_and_gruneisen_parameter": [[45, 0.0], [58, 0.3], [67, 0.4], [77, 0.0], [81, 0.4], [85, 0.2], [88, 0.7], [94, 0.1], [110, 0.0], [136, 1.1], [171, 0.86], [183, 0.88], [208, 1.46], [215, 1.2], [221, 1.25], [229, 0.73], [235, 0.93], [241, 0.68], [253, 0.65], [257, 0.69], [261, 0.63]]}, {"at": "q = (1/4, 1/2, 1/4)", "percent_of_zone": 25.0, "modes_as_cm-1_and_gruneisen_parameter": [[48, -0.1], [54, 0.1], [63, -0.1], [69, 0.3], [77, 0.3], [81, 0.4], [88, 0.3], [99, 0.4], [119, 0.3], [150, 1.0], [168, 0.9], [184, 0.59], [209, 1.48], [217, 1.22], [219, 0.99], [226, 0.7], [235, 0.91], [242, 0.96], [246, 0.83], [253, 0.64], [260, 0.65]]}, {"at": "q = (1/2, 1/4, 1/4)", "percent_of_zone": 25.0, "modes_as_cm-1_and_gruneisen_parameter": [[45, -0.2], [56, 0.5], [66, 0.0], [68, 0.2], [75, 0.4], [80, 0.1], [89, 0.3], [100, 0.3], [120, 0.4], [148, 1.1], [169, 0.8], [184, 0.67], [211, 1.42], [215, 1.23], [219, 0.94], [226, 0.79], [235, 0.86], [240, 0.96], [247, 0.79], [253, 0.71], [261, 0.63]]}]}, "measured": ["The measured bulk modulus is 44 ± 2 GPa (quoted by Gomis et al., Journal of Applied Physics, 2013).", "Measured: bulk modulus 44 GPa (low-pressure tetragonal phase, high-pressure X-ray diffraction).", "Measured: volume 24.76 Å³/atom (diffraction)."], "ground_state": {"method": "r²SCAN", "program": "dft", "energy_above_hull_meV_per_atom": 0, "magnetic_order": "antiferromagnetic"}, "notes_on_the_results": {"notes": ["As a check, a set that samples the zone more coarsely (2 special wavevectors, in supercells of up to 28 atoms) gives a mean coefficient of 8.1 × 10⁻⁶/K and a mean Grüneisen parameter of 0.60, both at 300 K. Along an axis the two sets' coefficients differ by up to 0.8 × 10⁻⁶/K. Both sets were chosen by the learned potential PET-OMat, which gives 11.7 × 10⁻⁶/K for the mean coefficient at 300 K, on a structure that the potential relaxed and DFT didn't.", "In the coarser set of wavevectors, the Grüneisen parameters of the groups of modes differ by up to 0.07, and their mean frequencies by up to 1%.", "Modes with a negative Grüneisen parameter cancel under 1% of what the rest adds to the mean coefficient. In the coarser set that share is 1%.", "In DFT the crystal has no imaginary mode at the wavevectors that were calculated for these numbers, near the volume that zero-point motion gives it. It is stable throughout the zone in the learned potential PET-OMat, on a structure that the potential relaxed and DFT didn't.", "A separate calculation of its harmonic spectrum, by frozen waves, found no imaginary mode at its own wavevectors.", "The remaining notes are on the crystal's structure and ground state.", "Without a U, the gap in r²SCAN of a compound with moments on an open d shell can be several times too narrow."]}, "run_times": {"this_property": ["The learned potential PET-OMat, relaxation, and quasi-harmonic phonons in supercells (7-atom unit cell): 90 s on 4 vCPUs (AMD EPYC).", "r²SCAN single point, 390 runs (spin-polarised): from 24 s (14 atoms, 80 k-points) to 2.2 min (28 atoms, 45 k-points) on 16 vCPUs, summing to 7.2 h.", "Together these used 116 vCPU-hours."]}}